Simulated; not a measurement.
{"formula": "FeH3C4PO4", "space_group": "Cc", "property": "band gap", "method": {"name": "HSE06, without phonons or spin–orbit coupling, but for the values that name the coupling", "program": "dft", "known_error": "In our tests on crystals of molecules or rare-gas atoms, HSE06's gap was 2 to 4.6 eV narrower than our G₀W₀'s and 3.8 narrower than one measured band gap, though 0.3 above one edge of absorption."}, "notes": ["If this gap lies between the filled and the empty d levels of Fe, HSE06 may overstate it, since in pyrite it sets such levels over 1 eV farther apart than GW does (Zhang and Jiang, 2021, Front. Chem. 9, 747972).", "Coordinates of k are in the reciprocal axes of the conventional cell."], "values": {"band_gap_eV": 4.82, "gap_type": "indirect", "valence_top_at": "zone-boundary point k = (1, 0, 0)", "conduction_bottom_at": "zone-boundary point k = (0.5, 0.5, −0.5)", "least_direct_gap_eV": 4.86, "least_direct_gap_at": "zone-boundary point k = (1, 0, −0.5)", "band_gap_with_spin_orbit_eV": 4.81}, "structure": {"cell": {"a": 11.562, "b": 6.78, "c": 9.061, "beta": 106.83}, "sites": [["Fe", "4a", 0, 0.1693, 0], ["H", "4a", 0.1412, 0.1979, 0.7535], ["H", "4a", 0.2504, 0.3089, 0.972], ["H", "4a", 0.2303, -0.0044, 0.9341], ["C", "4a", 0.0892, 0.298, 0.1635], ["C", "4a", 0.3756, 0.3326, 0.5754], ["C", "4a", 0.4219, 0.1897, 0.3376], ["C", "4a", 0.4955, 0.4092, 0.983], ["P", "4a", 0.1601, 0.1682, 0.9119], ["O", "4a", 0.1468, 0.3836, 0.2692], ["O", "4a", 0.2943, 0.3355, 0.6241], ["O", "4a", 0.3695, 0.0983, 0.2321], ["O", "4a", 0.4913, 0.2397, 0.9733]], "relaxed_in": "r²SCAN+rVV10", "starting_structure": "a measured one from the Crystallography Open Database"}, "ground_state": {"method": "r²SCAN+rVV10", "program": "dft", "energy_above_hull_meV_per_atom": 545, "band_gap_eV": 3.71, "magnetic_order": "none"}, "notes_on_the_results": {"notes": ["The gap with spin–orbit coupling is HSE06's, less the 0.01 eV that the coupling takes from the gap in r²SCAN on this structure.", "The remaining notes are on the crystal's structure and ground state.", "Its volume ends 7% smaller than in the measured structure from which it began. The calculation leaves out thermal and zero-point expansion."]}, "run_times": {"this_property": ["HSE06 single point with band energies (26 atoms, 18 k-points, bands at 7 k-points): 26 s on 16 vCPUs (AMD EPYC).", "r²SCAN single point (26 atoms, 30 k-points): 11 s on 4 vCPUs (AMD EPYC).", "r²SCAN single point (26 atoms, 128 k-points): 11 s on 16 vCPUs (AMD EPYC).", "r²SCAN single point with band energies, 2 runs (26 atoms, 30 k-points): 12 s (bands at 41 k-points) and 13 s (bands at 62 k-points) on 16 vCPUs (AMD EPYC).", "r²SCAN+SOC single point with band energies (26 atoms, 30 k-points, with a search for the band edges over many further k-points): 71 s on 16 vCPUs (AMD EPYC).", "Together these used 36 vCPU-minutes.", "Of these, the runs added for a study of the band edges with spin–orbit coupling (methods run: r²SCAN, r²SCAN+SOC) used 29 vCPU-minutes.", "A calculation may also rest on runs that weren't added for it."]}}